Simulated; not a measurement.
{"formula": "NbZn3Ga3", "space_group": "R-3m", "property": "relaxed structure and formation energy", "method": {"name": "r²SCAN", "program": "dft", "known_error": "On alloys and other crystals with few anions or none in our tests, it missed measured formation enthalpies by 0.05 eV per atom and volumes by 1.5% on average. Its competing phases and elements may have used one too. Put on one zero, their energies agreed within 0.13 meV per atom in nine of ten, but about one magnetic run in fifty ended in another state."}, "notes": ["A learned potential took the relaxation's first steps, and DFT finished it. No distortion of lower symmetry was looked for, except any that an order of spins or orbitals brings, so the crystal may be unstable against one.", "The hull is built from a list of measured and predicted phases of these elements, in the same method. Most of those were relaxed by a learned potential and then loosely by DFT, which in a few left the potential's cell as it was.", "In our tests the cohesive energies of 22 transition metals missed by 0.4 eV per atom on average, and a compound carries its elements' errors in proportion.", "The states at the Fermi level are averaged over about 0.1 eV.", "The formation energy is relative to bcc Nb, hcp Zn and α-Ga.", "Our list of phases has no other structure of this formula, so none was compared.", "The relaxed crystal is itself among the listed phases, one from the Materials Project."], "structure": {"cell": {"a": 5.415, "c": 13.824}, "sites": [["Nb", "3a", 0, 0, 0], ["Zn", "9d", 0.5, 0, 0.5], ["Ga", "9e", 0.5, 0, 0]], "relaxed_in": "r²SCAN", "before_relaxation": {"source": "a calculated one from the Materials Project", "space_group": "R-3m", "cell": {"a": 5.406, "c": 13.93}, "sites": [["Nb", "3a", 0, 0, 0], ["Zn", "9d", 0.5, 0, 0.5], ["Ga", "9e", 0.5, 0, 0]]}}, "values": {"formation_energy_eV_per_atom": -0.2, "energy_above_hull_meV_per_atom": 0, "cohesive_energy_eV_per_atom": 2.97, "band_gap_eV": 0.0, "states_at_fermi_level_per_eV_per_atom": 0.2, "unenhanced_sommerfeld_coefficient_mJ_per_K2_per_mol_of_atoms": 0.47, "density_g_per_cm3": 7.07, "volume_Å3_per_atom": 16.71, "magnetic_order": "none", "dimensions_of_bonding": 3, "is_polar": false, "nearest_neighbours_Å": {"Nb–Ga": 2.71, "Zn–Zn": 2.71}, "neighbours": {"Nb": "6 Ga at 2.71 Å and 6 Zn at 2.78 Å [cuboctahedron]", "Zn": "4 Zn at 2.71 Å, 2 Nb at 2.78 Å and 4 Ga at 2.78 Å", "Ga": "2 Nb at 2.71 Å, 4 Ga at 2.71 Å and 4 Zn at 2.78 Å"}, "lowest_mixture_of_other_formulas": [{"formula": "NbGa3", "space_group": "I4/mmm", "share_of_atoms": 0.571, "formation_energy_eV_per_atom": -0.348, "structure_is_from": "the Materials Project"}, {"formula": "Zn", "share_of_atoms": 0.429}], "energy_above_that_mixture_meV_per_atom": -2}, "notes_on_the_results": {"notes": ["No lower state came from starting with parallel or opposed spins."]}, "run_times": {"relaxation_and_ground_state": ["r²SCAN single point, 7 runs (7 atoms): from 8 s (9×9×9 k-mesh) to 11 s (320 k-points, spin-polarised, light settings) on 4 vCPUs (AMD EPYC), summing to 67 s.", "r²SCAN single point, 3 runs (14 atoms, spin-polarised, light settings): from 8 s to 12 s (both of those: 200 k-points) on 16 vCPUs (AMD EPYC), summing to 32 s.", "r²SCAN relaxation (7 atoms, 7×7×7 k-mesh, 5 steps): 14 s on 4 vCPUs (AMD EPYC).", "r²SCAN relaxation (7 atoms, 9×9×9 k-mesh, 4 steps): 8 s on 16 vCPUs (AMD EPYC).", "r²SCAN single point with band energies (7 atoms, 432 k-points, bands at 189 k-points): 19 s on 4 vCPUs (AMD EPYC).", "Together these used 17 vCPU-minutes."]}}